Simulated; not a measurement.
{"formula": "Sr3Mg4Pt4", "space_group": "Immm", "property": "Bader charges", "method": {"name": "r²SCAN, with Bader's analysis of the density", "program": "our DFT code", "known_error": "In our tests on over 100 crystals, our DFT code's and VASP's mean charges of an element differed by 0.01 e in the median, and by about 0.3 e at most, in perchlorates, where our DFT code's match a calculation with all the electrons."}, "notes": ["Sites are numbered by element in the order of the structure's list, and are given only where an element's atoms differ by 0.05 e or more.", "A Bader charge is not an oxidation state: in a salt it's usually smaller, and in an alloy it also counts how the atoms share the space.", "Our own script averages the atoms' charges, and gives any maximum of the density on a bond between two like atoms of a non-metal or metalloid to those atoms.", "Electrons between the atoms, as in an electride, count as an atom's unless the density has a maximum there.", "The values leave out spin–orbit coupling."], "values": {"mean_charges_e": {"Sr": 1.34, "Mg": 1.46, "Pt": -2.46}, "charges_of_unlike_sites_e": {"Sr1": 1.4, "Sr2": 1.32, "Pt1": -1.94, "Pt2": -2.99}, "mean_basin_volumes_Å3": {"Sr": 18.8, "Mg": 7.5, "Pt": 41.1}}, "structure": {"cell": {"a": 4.39, "b": 7.779, "c": 14.699}, "sites": [["Sr", "2a", 0, 0, 0], ["Sr", "4j", 0.5, 0, 0.3816], ["Mg", "8l", 0, 0.3061, 0.3254], ["Pt", "4h", 0, 0.1802, 0.5], ["Pt", "4i", 0, 0, 0.2223]], "relaxed_in": "r²SCAN", "starting_structure": "a calculated one from the Alexandria database"}, "ground_state": {"method": "r²SCAN", "program": "our DFT code", "energy_above_hull_meV_per_atom": 35, "magnetic_order": "none"}, "run_times": {"this_property": ["Our DFT code, r²SCAN single point with Bader charges (11 atoms, 384 k-points): 39 s on 4 vCPUs (AMD EPYC)."]}}